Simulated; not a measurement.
{"conductor": "Ru (hcp)", "boundary": "(11-22)[1-100] symmetric tilt boundary", "disorientation_deg": 65, "guest": "F", "series": ["The resistance that guests add to the (11-22)[1-100] symmetric tilt boundary of Ru (hcp)", "The resistance that F adds to conductors' grain boundaries"], "method": "Landauer transmission at zero bias between two semi-infinite perfect crystals, from plane-wave PAW DFT in our DFT code, in r²SCAN, PBEsol and LAK (the meta-GGA of Lebeda, Aschebrock and Kümmel), all on one structure. The junction's potential comes from a slab of 86 atoms, with about 15 Å or more of each crystal, k-points that span 38 Å or more, a Gaussian smearing of 0.1 eV and no search for lower electronic states. Each crystal's potential comes from a bulk run of its own. The plane waves fade out smoothly around 570 eV in r²SCAN, 510 eV in PBEsol and 570 eV in LAK. The conductance per area, G, is averaged over the electrons' energies at 300 K, with the atoms at rest, and is summed over 571 inequivalent k-points in r²SCAN, which the program refined. With G₁ and G₂ the perfect crystals' ballistic conductances, the specific resistance is 1/G − (1/G₁ + 1/G₂)/2, a formula that takes the arriving electrons' directions to be randomised. 1 fΩ m² is 10⁻¹⁵ Ω m². Those sizes and methods are of the cell with 4.23 guests per nm². The clean boundary has the same cutoffs, in its own repeat.", "structure_found_by": "The clean boundary is flat, ordered and at 0 K. 2,347 trials on interatomic potentials, ranked by the learned potential PET-MAD, proposed its forms. r²SCAN relaxed the best in a periodic bicrystal, whose boundaries are about 13 Å apart, and this is the lowest that ended soundly, or the simplest that ties with it. It was then set between two perfect crystals at r²SCAN's lattice, which were held at the offset of that bicrystal's grains, and r²SCAN relaxed the 20 Å between them again, in a slab with about 7 Å or more of each. At 1.06 guests per nm², a learned potential proposed the guest's sites, r²SCAN relaxed 7 of them, and the lowest sound one was taken. Each denser cell starts from that site in a smaller repeat, with no new search, so it needn't be the lowest form at its coverage, and whether it would form wasn't calculated. Every cell was relaxed as a bicrystal with guests at one of its two boundaries, whose grains could part and slide, and then between perfect crystals as the clean one was. The guests are an ordered array, and not a random one. The dilute guest had no moment over 0.1 μB, so no cell has spin.", "tests": "On 15 ordered grain boundaries in 11 conductors, 25 Å of each crystal in the slab changed the resistance by at most 0.5%. Relaxing a region about 10 Å thicker around each of those boundaries changed its resistance by at most 2%. As a second code, SIESTA with TBtrans repeated 200 of our smaller ordered boundaries in PBEsol, on the same structures and by the same formula. Of those, 95 had a guest, and 183 were drawn at random. It gave no result on 2 more. Our DFT code's whole resistance differed from SIESTA's by a median 1.3%, and by at most 20%. In seven null tests, in which the guest was the host's own atom in a shaken supercell, the resistance came within 1.5% of the clean boundary's, and our margin for a real change is twice that. Without the refined run, what the guests add in the main method moved by a median 0.2% of the clean boundary's resistance, and by at most 3%, in 51 cells of 19 cases. A null test at copper's coherent twin was then 3.6% off, so without that run the margin is 7% at a boundary that reflects under a tenth.", "lab_check": "We found no usable measurement of what a known amount of an impurity adds to a boundary's resistance. On elemental metals' clean boundaries this method missed its lab check, as in earlier studies, since real polycrystals resisted up to several times as much.", "the_dilute_site": {"about": "In r²SCAN, PBEsol and RPBE, on r²SCAN's structures, scaled to each method's lattice, at a fixed length and at 0 K. A negative energy favours the boundary over the guest's lowest site in the bulk. In 20 tests, twice the area moved such an energy by about 0.04 eV on average (3 to 6% of the mean size), and by 0.2 eV at most. The lab check above isn't of these energies.", "sort": "in place of Ru", "distance_from_the_boundary's_plane_A": 0.78, "segregation_energy_eV": {"r²SCAN": -0.98, "PBEsol": -0.99, "RPBE": -0.93}}, "by_coverage": [{"guests_per_nm2": 1.06, "guests'_spacing_along_their_rows_and_between_those_A": [10.1, 9.3], "doubts": ["Some of these results are doubtful; see the notes after them."], "results": {"r²SCAN": {"specific_resistance_fOhm_m2": 0.486, "conductance_per_fOhm_m2": 0.9253, "perfect_crystal's_ballistic_conductance_per_fOhm_m2": 1.68, "percent_of_channels_reflected": 45.0, "program's_estimate_of_the_k_sum's_error_in_the_conductance_percent": 0.9}, "PBEsol": {"specific_resistance_fOhm_m2": 0.487, "conductance_per_fOhm_m2": 0.9215, "perfect_crystal's_ballistic_conductance_per_fOhm_m2": 1.67, "percent_of_channels_reflected": 44.9, "program's_estimate_of_the_k_sum's_error_in_the_conductance_percent": 0.9}, "LAK": {"specific_resistance_fOhm_m2": 0.488, "conductance_per_fOhm_m2": 0.9244, "perfect_crystal's_ballistic_conductance_per_fOhm_m2": 1.69, "percent_of_channels_reflected": 45.2, "program's_estimate_of_the_k_sum's_error_in_the_conductance_percent": 0.9}}, "clean_boundary's_specific_resistance_fOhm_m2": {"r²SCAN": 0.392, "PBEsol": 0.394, "LAK": 0.394}, "added_resistance_fOhm_m2": {"r²SCAN": 0.094, "PBEsol": 0.094, "LAK": 0.095}, "added_as_percent_of_the_clean": {"r²SCAN": 24, "PBEsol": 24, "LAK": 24}, "agreement": "All 3 methods with a value have it raise the resistance, by 24%.", "in_r²SCAN": {"guest's_neighbours_within_1.25_times_its_shortest_bonds_A": {"Ru": [2.1, 2.15, 2.55, 2.57, 2.6]}, "widening_over_the_clean_boundary_A": -0.01, "grains'_slide_from_the_start_A": 0.01, "largest_change_in_a_distance_under_3.5_A_from_the_start_A": 0.02, "guest's_Bader_charge_e": -0.7}, "notes_on_the_results": {"doubts": ["In r²SCAN and PBEsol and LAK this cell or the clean one lacks the second, refined self-consistent run, so their difference is less sure."]}}, {"guests_per_nm2": 4.23, "guests'_spacing_along_their_rows_and_between_those_A": [4.7, 5.0], "doubts": ["Some of these results are doubtful; see the notes after them."], "results": {"r²SCAN": {"specific_resistance_fOhm_m2": 0.687, "conductance_per_fOhm_m2": 0.7795, "perfect_crystal's_ballistic_conductance_per_fOhm_m2": 1.68, "percent_of_channels_reflected": 53.5, "program's_estimate_of_the_k_sum's_error_in_the_conductance_percent": 0.7}, "PBEsol": {"specific_resistance_fOhm_m2": 0.684, "conductance_per_fOhm_m2": 0.7792, "perfect_crystal's_ballistic_conductance_per_fOhm_m2": 1.67, "percent_of_channels_reflected": 53.3, "program's_estimate_of_the_k_sum's_error_in_the_conductance_percent": 0.8}, "LAK": {"specific_resistance_fOhm_m2": 0.697, "conductance_per_fOhm_m2": 0.7745, "perfect_crystal's_ballistic_conductance_per_fOhm_m2": 1.68, "percent_of_channels_reflected": 54.0, "program's_estimate_of_the_k_sum's_error_in_the_conductance_percent": 0.7}}, "clean_boundary's_specific_resistance_fOhm_m2": {"r²SCAN": 0.392, "PBEsol": 0.394, "LAK": 0.394}, "added_resistance_fOhm_m2": {"r²SCAN": 0.295, "PBEsol": 0.29, "LAK": 0.303}, "added_as_percent_of_the_clean": {"r²SCAN": 75, "PBEsol": 74, "LAK": 77}, "agreement": "All 3 methods with a value have it raise the resistance, by 74% to 77%.", "in_r²SCAN": {"guest's_neighbours_within_1.25_times_its_shortest_bonds_A": {"Ru": [2.09, 2.15, 2.33]}, "widening_over_the_clean_boundary_A": -0.06, "grains'_slide_from_the_start_A": 0.26, "largest_change_in_a_distance_under_3.5_A_from_the_start_A": 0.31, "guest's_Bader_charge_e": -0.69}, "notes_on_the_results": {"doubts": ["In r²SCAN and PBEsol and LAK this cell or the clean one lacks the second, refined self-consistent run, so their difference is less sure."]}}], "the_boundary": {"about": "In r²SCAN, for the clean boundary in the periodic bicrystal. A bond joins atoms within 3.24 Å. An atom is disturbed if its neighbours lie, as a root mean square, over a tenth of the shortest bond from their places in either grain.", "lattice_constants_A": [2.704, 2.704, 4.262], "energy_J_m2": 0.768, "excess_volume_A3_per_A2": 0.13, "repeat's_area_A2": 23.6, "the_boundary's_plane_is": "a mirror", "disturbed_atoms_per_nm2": 25.4, "net_bonds_missing_per_nm2": 8.5, "shortest_distances_A": {"bicrystal": {"Ru–Ru": 2.5}, "bulk": {"Ru–Ru": 2.64}}}, "structure_at_4.23_guests_per_nm2": {"guest's_place_among_the_atoms_between_counted_from_0": 15, "repeat_in_the_plane_A": [[4.6836, 0.0, 0.0], [0.0, 5.0477, 0.0]], "lower_crystal": {"fills_the_heights_below_A": 2.922, "vectors_A": [[4.6836, 0.0, 0.0], [0.0, 5.0477, 0.0], [-2.3418, 0.7243, 1.1417]], "atoms_A": [["Ru", 1.554, 2.703, 4.635], ["Ru", 3.115, 0.903, 5.777]]}, "atoms_between_A": [["Ru", 3.116, 4.506, 3.493], ["Ru", 3.894, 1.986, 3.494], ["Ru", 0.774, 0.19, 4.635], ["Ru", 1.555, 2.712, 4.635], ["Ru", 3.116, 0.906, 5.78], ["Ru", 3.896, 3.436, 5.772], ["Ru", 0.772, 1.633, 6.901], ["Ru", 1.551, 4.152, 6.933], ["Ru", 3.118, 2.353, 8.063], ["Ru", 3.908, 4.877, 8.065], ["Ru", 1.579, 0.56, 9.151], ["Ru", 0.798, 3.104, 9.238], ["Ru", 3.847, 1.274, 10.324], ["Ru", 3.137, 3.811, 10.335], ["Ru", 0.779, 4.641, 11.359], ["F", 1.262, 1.813, 11.888], ["Ru", 4.134, 2.67, 12.674], ["Ru", 3.293, 0.079, 12.683], ["Ru", 1.019, 4.448, 13.871], ["Ru", 1.862, 1.931, 13.882], ["Ru", 4.144, 1.215, 14.966], ["Ru", 3.352, 3.73, 14.977], ["Ru", 1.04, 3.004, 16.127], ["Ru", 1.821, 0.496, 16.128], ["Ru", 4.155, 4.812, 17.263], ["Ru", 3.379, 2.295, 17.268], ["Ru", 1.037, 1.553, 18.411], ["Ru", 1.816, 4.078, 18.412], ["Ru", 4.159, 3.36, 19.544], ["Ru", 3.379, 0.837, 19.55], ["Ru", 1.817, 2.639, 20.689], ["Ru", 1.035, 0.113, 20.685], ["Ru", 4.158, 1.909, 21.833], ["Ru", 3.38, 4.435, 21.833]], "upper_crystal": {"fills_the_heights_above_A": 22.401, "vectors_A": [[-4.6836, 0.0, 0.0], [0.0, -5.0477, 0.0], [2.3418, -0.7243, 1.1417]], "atoms_A": [["Ru", 5.72, 1.556, 18.406], ["Ru", 4.159, 3.356, 19.547]]}}, "run_times": ["r²SCAN relaxation between two leads, in our DFT code (58 atoms): 11 s on one H200.", "r²SCAN relaxation of a bicrystal and its third vector, in our DFT code, 2 runs (176 atoms): 134 to 454 s each on 32 vCPUs (AMD EPYC).", "r²SCAN relaxation between two leads, in our DFT code, 2 runs (58 to 232 atoms): 161 to 988 s each on 32 vCPUs (AMD EPYC).", "r²SCAN transmission in our DFT code (344 atoms): 750 s on one H100.", "PBEsol transmission in our DFT code, 2 runs (86 to 344 atoms): 40 to 616 s each on one H100.", "LAK transmission in our DFT code (344 atoms): 748 s on one H100.", "r²SCAN transmission in our DFT code, 2 runs (86 atoms): 774 to 4,112 s each on 32 vCPUs (AMD EPYC, Intel Xeon).", "LAK transmission in our DFT code, 2 runs (86 atoms): 782 to 1,387 s each on 32 vCPUs (AMD EPYC 9755, Intel Xeon).", "r²SCAN relaxation of a bicrystal and its third vector, in our DFT code, 2 runs (44 atoms): 82 to 226 s each on 16 vCPUs (Intel Xeon).", "PBEsol transmission in our DFT code (86 atoms): 1,481 s on 32 vCPUs (Intel Xeon)."]}